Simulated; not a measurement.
{"property": "adsorption energy", "adsorbate": "EtSH", "adsorbate_name": "ethanethiol", "adsorbate_formula": "C2H6S", "surface": "bare Cu(100)", "series": ["Adsorption of ethyl compounds, EtX, on bare Cu(100), changing the head group X", "Adsorption of EtSH on bare Cu, changing the face"], "definition": "The energy of the slab with one adsorbate, less those of the relaxed clean slab and the free adsorbate, so that a negative one means binding. It has no zero-point, thermal or spin–orbit term.", "method": "Plane-wave PAW DFT, with a dipole correction and Gaussian smearing of 0.2 eV, extrapolated to none. r²SCAN+rVV10 relaxed the slabs at a cutoff of 570 eV with a shifted 2×2 mesh, and their energies are single points with a shifted 4×4 mesh. rev-vdW-DF2 and vdW-DF2 each relaxed the lowest structure and its references again, with no search of its own (so a looser form may be lower in it) and with the slab scaled to its own lattice, at 510 eV (570 for vdW-DF2). The free adsorbate is in a box, at Γ with 0.01 eV of smearing, relaxed from a conformer that the learned potential OrbMol chose. The DFT code's cutoffs are the middle of a smooth edge, and its single points have its search for lower electronic states. The slab's runs have no spin.", "slab": "The slab was cut from the bulk crystal, with 4 atomic layers. The lowest 2 are held at the bulk's places. Its cell has 64 Cu, and one adsorbate on one side, which is 0.99 per nm².", "search": "The learned potential PET-MAD with D3 and another learned potential proposed poses from 240 starts and 48 further moves. DFT took a few steps in 10 trials, and went on to relax 4. The search was for the whole molecule, and didn't look for its reactions, whose products may lie much lower. Starts were put in contact, so a barrier may lie between the gas and a structure here.", "known_errors": "Against 16 measured energies of NH₃ and small organic molecules on Cu, Ag, Au and Pt, r²SCAN+rVV10 failed our check. It missed them by 0.22 eV on average (31% of their mean), always binding too strongly, and changes between like cases by 0.22 eV (42%). The other methods' errors in the energies were 11% in rev-vdW-DF2, 34% in vdW-DF2 and 55% in RPBE (4 cases). Against the RPA on its own structures, on Cu, Ru, Mo and TiN, r²SCAN+rVV10 bound molecules more strongly by 0.42 eV on average (44%, in 38 cases), and atoms and radicals by 0.45 eV (12%, in 17). rev-vdW-DF2 did so by 21% and 13%. In 70 random cases, two searches that were at least as thorough as this one differed by over 0.05 eV in five (by up to 1.2 eV, or about 50%), and in a sixth only one of them found a minimum with the molecule whole. So a lower structure is missed in a few per cent or more. In 25 cases, 1.3 to 2 times the area moved the energy by 0.02 eV on average (1%), and 0.19 at most. On ten metallic faces two more held layers moved CO's and O's energies by 0.06 eV on average (2%), and by 0.13 at most.", "adsorption_energy_eV": {"r²SCAN+rVV10": -1.08, "rev-vdW-DF2": -0.85, "vdW-DF2": -0.56}, "agreement": "The 3 functionals agree on the sign. They span 0.52 eV, or 48% of r²SCAN+rVV10's value.", "log10_of_the_desorption_rate_per_s": {"about": "Only an estimate, which takes the binding energy for the barrier. Its prefactor of 1e16 per second is assumed, and could be off by two or three powers of ten. Each 0.1 eV of error in the energy is about another, and r²SCAN+rVV10 mostly binds too strongly, so the true rate is probably higher, and may lie outside the range. A reaction may come first.", "150 °C": {"r²SCAN+rVV10": 3, "range_over_the_functionals": [3, 9]}, "300 °C": {"r²SCAN+rVV10": 7, "range_over_the_functionals": [7, 11]}}, "in_r²SCAN+rVV10": {"geometry": {"about": "A bond here is a distance within 0.4 Å of the sum of two covalent radii, or 0.3 Å with H.", "binding": "Its S is bonded to 2 Cu of the surface.", "bonds_to_the_surface": {"adsorbate S (which had bonds to 1 C and 1 H) to surface Cu": {"ang": [2.27, 2.3], "bond_index_ICOBI": [0.21, 0.18]}}, "height_of_its_lowest_S_over_the_outermost_Cu_ang": 1.95, "its_most_changed_bonds_free_and_adsorbed_ang": {"S–C": [[1.822, 1.834]], "S–H": [[1.343, 1.353]]}, "angles_free_and_adsorbed_deg": {"at its bonded S": [[96.6], [98.8]]}, "largest_move_in_the_slab_but_for_H_ang": {"Cu": 0.13}, "shortest_distance_to_its_periodic_images_ang": 6.79}, "parts_of_the_energy_eV": {"straining_the_slab": 0.09, "straining_the_adsorbate": 0.02, "joining_the_two_in_those_shapes": -1.19}, "rVV10's_term_within_the_whole_eV": -0.34, "bader_charges_e": {"net_on_the_adsorbate's_atoms": 0.02, "at_its_closest_bonds_before_and_after": {"adsorbate S (which had bonds to 1 C and 1 H)": [0.0, -0.09], "surface Cu": [-0.02, 0.11]}}, "dipole_of_the_free_adsorbate_debye": 1.72, "work_function_clean_and_covered_eV": [4.66, 3.54], "d_band_centre_of_the_clean_site_from_the_fermi_level_eV": {"Cu": -2.5}, "other_relaxed_structures": [{"binding": "Its S is bonded to 1 Cu of the surface.", "closest_bonds": ["adsorbate S (which had bonds to 1 C and 1 H) to surface Cu, 2.29 Å"], "energy_from_the_same_zero_eV": -1.03}], "structure": {"about": "In Å, from the slab's nearest atom, with z along the outward normal.", "cell_ang": [[10.07, 0.0, 0.0], [0.0, 10.07, 0.0], [0.0, 0.0, 26.0]], "adsorbate": ["C -1.51 0.23 3.62", "C -1.37 -1.18 3.08", "S -0.02 -1.32 1.85", "H -2.35 0.27 4.32", "H -0.61 0.54 4.15", "H -1.70 0.94 2.82", "H -1.18 -1.93 3.84", "H -2.25 -1.48 2.50", "H 1.04 -1.20 2.69"], "nearest_atoms_of_the_slab": ["Cu 0.00 0.00 0.00", "Cu 0.01 -2.68 0.00", "Cu -2.55 -2.60 -0.12", "Cu -2.55 -0.07 -0.13", "Cu 2.55 -0.08 -0.12", "Cu -2.51 2.43 -0.11", "Cu 2.55 -2.60 -0.12", "Cu 0.00 2.47 -0.11", "Cu -1.24 -1.34 -1.82", "Cu 1.24 -1.34 -1.82"]}}, "as_the_other_functionals_relaxed_it": {"rev-vdW-DF2": {"lattice_longer_by_percent": 1.3, "bond_from_its_S_to_Cu_ang": 2.3}, "vdW-DF2": {"lattice_longer_by_percent": 5.4, "binding": "Its S is bonded to 1 Cu of the surface.", "bond_from_its_S_to_Cu_ang": 2.49}}, "orbital_levels_from_the_vacuum_eV": {"about": "An empty level within 1.2 eV of the vacuum is left out.", "r²SCAN+rVV10": {"free_adsorbate": {"highest_filled": -5.78}}}, "runs_below": "They are those on the slab with its adsorbate, and any that ran out of memory. The references' had like inputs, and are left out with their warnings. The first steps were stopped after six on purpose, which the DFT code can call a failure.", "run_times": ["relaxations with a learned potential, and not DFT (73 atoms): 14 s on one shared H100.", "search for poses with the learned potential PET-MAD-S 1.6.0 and D3 (73 atoms): 940 s on 16 vCPUs (AMD EPYC).", "r²SCAN+rVV10 first steps from several poses in the DFT code, 3 runs (73 atoms): 513 to 908 s each on 8 vCPUs (AMD EPYC).", "r²SCAN+rVV10 relaxation, 4 runs (73 atoms): 103 to 145 s each on 8 vCPUs (AMD EPYC, Intel Xeon).", "r²SCAN+rVV10 single point, 4 runs (73 atoms): 233 to 650 s each on 16 vCPUs (AMD EPYC).", "rev-vdW-DF2 relaxation (73 atoms): 514 s on 8 vCPUs (Intel Xeon).", "rev-vdW-DF2 single point (73 atoms): 88 s on 16 vCPUs (AMD EPYC).", "vdW-DF2 relaxation (73 atoms): 830 s on 8 vCPUs (AMD EPYC).", "vdW-DF2 single point (73 atoms): 103 s on 16 vCPUs (AMD EPYC)."]}